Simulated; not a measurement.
{"formula": "Sc4Mg3Zn", "space_group": "P4/mmm", "property": "orbital make-up of the electronic states", "method": {"name": "r²SCAN, with Löwdin's projections of the states", "program": "our DFT code", "known_error": "In our tests on 61 crystals, our DFT code and VASP agreed within 0.05 eV on a centre and 1 point on a share nine times in ten, but another choice of orbitals often changes a share by 10 to 60% of itself, and typically moves a centre by 0.1 eV, or by 0.3 for an early metal's d and 0.7 for a metal's p."}, "notes": ["Our DFT code projects the states on free atoms' orbitals, made orthogonal by Löwdin's method, and our own script averages over energy, so counts and shares are approximate.", "A shell's centre is the mean energy of the middle 80% of its filled states, over all its element's atoms, and its marks are the means around their 10% and 90% points. Its count includes its share of the bonds, so a formally empty shell has one too.", "In our tests against measurement (in arXiv:1505.05245 and arXiv:2007.11150), r²SCAN put the d states of Zn and Cd 1.6 to 3.2 eV too high.", "Energies are from the Fermi level, and states are counted down to −17 eV. A shell may have gaps between its marks, so its centre is a mean and needn't be a level. Weight in a distant band can pull a mark far out, and the centre too.", "Densities of states are of both spins, and are converged to about 5%, except beside narrow peaks and in dips. Those at the Fermi level are averaged over about 0.1 eV, so beside a steep edge they take in its tail.", "The rest of the states lies in shells that aren't named, such as most elements' outer s, or in no orbital, as between the atoms. Most metals' empty p shells aren't projected on, so their neighbours' counts and shares take in part of that weight.", "The d shell of Sc is wide enough to take in part of the neighbours' states, so its weight in the filled states and at the Fermi level can be too high."], "caution": "The crystal's structure or ground state is in some doubt; see the notes after the results.", "values": {"filled_shells": {"Sc 3d": {"electrons_per_atom": 2.1, "centre_eV": -1.04, "lower_mark_eV": -3.0, "upper_mark_eV": -0.2}, "Zn 3d": {"electrons_per_atom": 9.9, "centre_eV": -7.16, "lower_mark_eV": -7.3, "upper_mark_eV": -7.1}}, "states_at_the_fermi_level_per_eV_per_atom": 0.83, "mean_states_per_eV_per_atom_in_ranges_from_the_fermi_level": {"−1.5 to 0 eV": 0.78, "−0.3 to 0 eV": 0.99, "0 to 0.3 eV": 0.82, "0 to 1.5 eV": 0.99}, "shares_at_the_fermi_level_percent": {"Sc 3d": 75, "the rest": 24}, "states_at_the_fermi_level_per_eV_per_atom_of_its_element": {"Sc 3d": 1.25, "Zn 3d": 0.022}}, "structure": {"cell": {"a": 3.468, "c": 14.659}, "sites": [["Sc", "2g", 0, 0, 0.1306], ["Sc", "2g", 0, 0, 0.3925], ["Mg", "1c", 0.5, 0.5, 0], ["Mg", "2h", 0.5, 0.5, 0.2597], ["Zn", "1d", 0.5, 0.5, 0.5]], "relaxed_in": "r²SCAN", "starting_structure": "a calculated one from the Alexandria database"}, "ground_state": {"method": "r²SCAN", "program": "our DFT code", "energy_above_hull_meV_per_atom": 10, "magnetic_order": "antiferromagnetic", "kind_of_order_is_decided_in_this_method": false}, "notes_on_the_results": {"notes": ["Within 1.5 eV of the Fermi level the density of states, per eV and atom and averaged over about 0.1 eV, is highest (1.58) at +1.35 eV. Within 1.5 eV of the Fermi level it is lowest (0.44) at +0.60 eV.", "The remaining notes are on the crystal's structure and ground state.", "The magnetic order is undecided, since the lowest states are too close to rank with confidence. DFT often gives a metal weak moments that the real one lacks, so this one's may not be real."]}, "run_times": {"this_property": ["Our DFT code, r²SCAN single point with density of states (16 atoms, 300 k-points, 1,083-point k-mesh for the density of states, spin-polarised): 61 s on 16 vCPUs (AMD EPYC)."]}}